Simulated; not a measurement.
{"formula": "Ag3CuI4", "space_group": "I-42m", "property": "band gap", "method": {"name": "HSE06, without phonons or spin–orbit coupling, but for the values that name the coupling", "program": "dft", "known_error": "In our tests on 80 compounds of Cu or Ag, HSE06 missed the measured gap by 0.35 eV on average, and was usually too narrow."}, "notes": ["The change that spin–orbit coupling makes to the gap is from HSE06 made self-consistent with it.", "The remaining notes are on the crystal's structure and ground state.", "r²SCAN binds monovalent Cu in halides too weakly against divalent Cu and the metal, by 0.3 to 0.5 eV for each Cu atom in our tests against measurement. So it makes the real CuCl, CuBr and CuI unstable, and halides with less Cu too stable."], "structure": {"cell": {"a": 6.388, "c": 12.708}, "sites": [["Ag", "2a", 0, 0, 0], ["Ag", "4d", 0, 0.5, 0.25], ["Cu", "2b", 0, 0, 0.5], ["I", "8i", 0.2344, 0.2344, 0.382]], "relaxed_in": "r²SCAN+rVV10", "starting_structure": "a calculated one from the Alexandria database"}, "values": {"band_gap_eV": 2.43, "gap_type": "direct", "valence_top_at": "Γ", "conduction_bottom_at": "Γ", "least_direct_gap_eV": 2.43, "band_gap_with_spin_orbit_eV": 2.18, "least_direct_gap_with_spin_orbit_eV": 2.18}, "ground_state": {"method": "r²SCAN+rVV10", "program": "dft", "energy_above_hull_meV_per_atom": 26, "band_gap_eV": 1.51, "band_gap_with_spin_orbit_eV": 1.34, "magnetic_order": "none"}, "run_times": {"this_property": ["HSE06 single point with band energies (8 atoms, 32 k-points, bands at 1 k-point): 17 s on 16 vCPUs (Intel Xeon).", "HSE06 single point (8 atoms, 16 k-points): 8 s on 16 vCPUs (Intel Xeon).", "HSE06+SOC single point (8 atoms, 16 k-points): 96 s on 16 vCPUs (Intel Xeon).", "Together these used 32 vCPU-minutes."]}}